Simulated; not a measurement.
{"formula": "HfNiCuAl", "space_group": "F-43m", "property": "relaxed structure and formation energy", "method": {"name": "r²SCAN", "program": "dft", "known_error": "On alloys and other crystals with few anions or none in our tests, it missed measured formation enthalpies by 0.05 eV per atom and volumes by 1.5% on average. Its competing phases and elements may have used any of our builds. Put on one zero, their energies agreed within 0.13 meV per atom in nine of ten, but about one magnetic run in fifty ended in another state."}, "notes": ["A learned potential took the relaxation's first steps, and DFT finished it. No distortion of lower symmetry was looked for, except any that an order of spins or orbitals brings, so the crystal may be unstable against one.", "The values with spin–orbit coupling rest on a further run, with no atom moved. All the others leave it out.", "The hull is built from a list of measured and predicted phases of these elements, in the same method. Most of those were relaxed by a learned potential and then loosely by DFT, which in a few left the potential's cell as it was.", "In our tests the cohesive energies of 22 transition metals missed by 0.4 eV per atom on average, and a compound carries its elements' errors in proportion.", "The states at the Fermi level are averaged over about 0.1 eV.", "The formation energy is relative to hcp Hf, ferromagnetic fcc Ni, fcc Cu and fcc Al.", "Our list of phases has no other structure of this formula, so none was compared."], "values": {"formation_energy_eV_per_atom": -0.512, "energy_above_hull_meV_per_atom": 12, "cohesive_energy_eV_per_atom": 5.14, "band_gap_eV": 0.0, "states_at_fermi_level_per_eV_per_atom": 0.38, "unenhanced_sommerfeld_coefficient_mJ_per_K2_per_mol_of_atoms": 0.91, "density_g_per_cm3": 9.6, "volume_Å3_per_atom": 14.17, "magnetic_order": "none", "formation_energy_with_spin_orbit_eV_per_atom": -0.512, "band_gap_with_spin_orbit_eV": 0.0, "states_at_fermi_level_with_spin_orbit_per_eV_per_atom": 0.4, "dimensions_of_bonding": 3, "is_polar": false, "nearest_neighbours_Å": {"Hf–Cu": 2.64, "Hf–Ni": 2.64, "Ni–Al": 2.64}, "neighbours": {"Hf": "4 Ni at 2.64 Å, 4 Cu at 2.64 Å and 6 Al at 3.05 Å", "Ni": "4 Hf at 2.64 Å, 4 Al at 2.64 Å and 6 Cu at 3.05 Å", "Cu": "4 Hf at 2.64 Å, 4 Al at 2.64 Å and 6 Ni at 3.05 Å", "Al": "4 Ni at 2.64 Å, 4 Cu at 2.64 Å and 6 Hf at 3.05 Å"}, "lowest_mixture_of_other_formulas": [{"formula": "Hf2Ni3CuAl2", "space_group": "P3m1", "share_of_atoms": 0.528, "formation_energy_eV_per_atom": -0.591, "structure_is_from": "OQMD"}, {"formula": "Hf6Cu16Al7", "space_group": "Fm-3m", "share_of_atoms": 0.274, "formation_energy_eV_per_atom": -0.364, "structure_is_by_analogy": true}, {"formula": "HfNiAl", "space_group": "P-62m", "share_of_atoms": 0.156, "formation_energy_eV_per_atom": -0.674, "structure_is_from": "the Materials Project"}, {"formula": "Hf2Cu7", "space_group": "C2/m", "share_of_atoms": 0.043, "formation_energy_eV_per_atom": -0.168, "structure_is_by_analogy": true}], "energy_above_that_mixture_meV_per_atom": 12}, "structure": {"cell": {"a": 6.097}, "sites": [["Hf", "4a", 0, 0, 0], ["Ni", "4c", 0.25, 0.25, 0.25], ["Cu", "4d", 0.75, 0.75, 0.75], ["Al", "4b", 0.5, 0.5, 0.5]], "relaxed_in": "r²SCAN", "before_relaxation": {"source": "a calculated one from the Alexandria database", "space_group": "F-43m", "cell": {"a": 6.146}, "sites": [["Hf", "4a", 0, 0, 0], ["Ni", "4c", 0.25, 0.25, 0.25], ["Cu", "4d", 0.75, 0.75, 0.75], ["Al", "4b", 0.5, 0.5, 0.5]]}}, "notes_on_the_results": {"notes": ["The relaxed crystal is itself among the listed phases, one from Alexandria.", "No lower state came from starting with parallel or opposed spins."]}, "run_times": {"relaxation_and_ground_state": ["The learned potential PET-OMat, first guess at the structure, which DFT may not use (4 atoms): 9 s on 4 vCPUs (AMD EPYC).", "r²SCAN single point, 7 runs: from 6 s (4 atoms, 6×6×6 k-mesh, spin-polarised) to 15 s (8 atoms, 256 k-points, spin-polarised, light settings) on 4 vCPUs (AMD EPYC), summing to 63 s.", "r²SCAN relaxation, 2 runs (4 atoms): 10 s (9×9×9 k-mesh, 4 steps) and 20 s (16×16×16 k-mesh, 3 steps) on 4 vCPUs (AMD EPYC).", "r²SCAN single point with band energies (4 atoms, 9×9×9 k-mesh, bands at 132 k-points): 8 s on 4 vCPUs (AMD EPYC).", "r²SCAN single point with density of states (4 atoms, 13×13×13 k-mesh): 9 s on 4 vCPUs (AMD EPYC).", "r²SCAN+SOC single point with density of states (4 atoms, 13×13×13 k-mesh): 11 s on 16 vCPUs (AMD EPYC).", "Together these used 11 vCPU-minutes."]}}